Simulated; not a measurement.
{"formula": "Cu2ZnSnS4", "space_group": "I-42m", "property": "Seebeck coefficient against doping and temperature", "of": {"carriers": "holes"}, "method": {"name": "Boltzmann equation at a constant relaxation time, on r²SCAN's bands with spin–orbit coupling", "program": "The DFT code and BoltzTraP2 26.3.1", "known_error": "In our tests on 18 doped crystals with gaps under 1 eV in r²SCAN, it missed 76 measured coefficients by 24 μV/K in the median, and nine in ten by under 100."}, "notes": ["BoltzTraP2 interpolated the bands from 208 k-points that symmetry leaves distinct, and misses further points near the edges by about 2 meV.", "The undoped values hang on the gap, and the coefficient above all on the assumption that electrons and holes have the same relaxation time. At 300 K they hold only for a perfect crystal, since a real one's defects can outnumber so few carriers.", "Each mass is that of one parabolic band with as many holes and the same conductivity or Seebeck coefficient. Those are of the holes alone, and count the undoped crystal's own among them.", "The values without an axis are for grains of all orientations side by side.", "While one sign of carrier conducts, the coefficient depends on how the relaxation time changes with energy, and not on its length. The second set of values has scattering in proportion to the density of states, which in doped crystals missed measurements by more, nearly always falling short, and sometimes had the wrong sign.", "Doping only moves the Fermi level in the static crystal's bands, which is crude at 10²¹ per cm³. Phonon drag and polarons are left out, and whether the crystal can be so doped or so heated isn't calculated.", "The remaining notes are on the crystal's structure and ground state.", "The ground state's two gaps alone don't show whether spin–orbit coupling has inverted the bands.", "r²SCAN puts Cu's and Ag's filled d levels too high, so such a compound's gap is typically 0.6 to 1.1 eV too narrow, and can close."], "caution": "Some of these results are doubtful; see the notes after them.", "structure": {"cell": {"a": 5.404, "c": 10.855}, "sites": [["Cu", "4d", 0, 0.5, 0.25], ["Zn", "2a", 0, 0, 0], ["Sn", "2b", 0, 0, 0.5], ["S", "8i", 0.2424, 0.2424, 0.1328]], "relaxed_in": "r²SCAN", "starting_structure": "a calculated one from the Materials Project"}, "values": {"net_doping_per_cm3": [1e+18, 1e+19, 1e+20, 1e+21], "seebeck_coefficient_microvolt_per_K": {"300 K": [552, 360, 186, 71], "600 K": [-47, 426, 288, 130], "900 K": [-100, 72, 334, 174]}, "seebeck_coefficient_with_scattering_by_density_of_states_microvolt_per_K": {"300 K": [387, 243, 105, 33], "600 K": [-281, -223, 170, 66], "900 K": [-166, -204, -86, 90]}, "seebeck_coefficient_by_axis_microvolt_per_K": {"a": {"300 K": [548, 356, 182, 70], "600 K": [-42, 424, 286, 131], "900 K": [-100, 74, 335, 178]}, "c": {"300 K": [563, 369, 196, 73], "600 K": [-59, 430, 295, 127], "900 K": [-98, 67, 330, 164]}}, "conductivity_over_relaxation_time_1e18_per_ohm_m_s": {"300 K": [0.033, 0.32, 3.1, 27], "600 K": [0.15, 0.31, 2.9, 26], "900 K": [0.88, 0.74, 2.6, 24]}, "conductivity_over_relaxation_time_by_axis_1e18_per_ohm_m_s": {"a": {"300 K": [0.036, 0.35, 3.4, 28], "600 K": [0.15, 0.33, 3.0, 27], "900 K": [0.91, 0.78, 2.8, 25]}, "c": {"300 K": [0.026, 0.26, 2.6, 26], "600 K": [0.13, 0.27, 2.5, 24], "900 K": [0.81, 0.68, 2.4, 21]}}, "undoped_seebeck_coefficient_microvolt_per_K": {"300 K": -388, "600 K": -176, "900 K": -114}, "undoped_seebeck_coefficient_with_scattering_by_density_of_states_microvolt_per_K": {"300 K": -522, "600 K": -247, "900 K": -160}, "undoped_seebeck_coefficient_by_axis_microvolt_per_K": {"a": {"300 K": -378, "600 K": -172, "900 K": -115}, "c": {"300 K": -412, "600 K": -183, "900 K": -112}}, "undoped_conductivity_over_relaxation_time_1e18_per_ohm_m_s": {"300 K": 0.0029, "600 K": 0.19, "900 K": 0.91}, "undoped_conductivity_over_relaxation_time_by_axis_1e18_per_ohm_m_s": {"a": {"300 K": 0.003, "600 K": 0.19, "900 K": 0.95}, "c": {"300 K": 0.0026, "600 K": 0.17, "900 K": 0.84}}, "undoped_carriers_of_each_sign_per_cm3": {"300 K": 1.2e+16, "600 K": 9.7e+17, "900 K": 6.4e+18}, "fermi_level_below_the_valence_band_top_eV": {"300 K": [-0.09, -0.02, 0.05, 0.19], "600 K": [-0.23, -0.13, -0.01, 0.17], "900 K": [-0.3, -0.25, -0.08, 0.13]}, "conductivity_mass_in_electron_masses": {"300 K": [0.86, 0.87, 0.91, 1.0], "600 K": [0.97, 0.97, 0.99, 1.1], "900 K": [1.1, 1.1, 1.1, 1.2]}, "seebeck_mass_in_electron_masses": {"300 K": [1.6, 1.6, 1.8, 2.4], "600 K": [2.1, 2.1, 2.2, 2.5], "900 K": [2.3, 2.3, 2.4, 2.5]}, "highest_power_factor_over_relaxation_time_1e10_W_per_m_K2_s": {"300 K": 14, "600 K": 44, "900 K": 72}, "doping_at_that_power_factor_per_cm3": {"300 K": 7e+20, "600 K": 1e+21, "900 K": 1e+21}, "seebeck_coefficient_at_that_power_factor_microvolt_per_K": {"300 K": 87, "600 K": 130, "900 K": 174}, "with_a_coefficient_of_at_least_100_microvolt_per_K": {"highest_power_factor_over_relaxation_time_1e10_W_per_m_K2_s": {"300 K": 14}, "doping_at_that_power_factor_per_cm3": {"300 K": 5e+20}, "seebeck_coefficient_at_that_power_factor_microvolt_per_K": {"300 K": 102}}, "gap_of_these_bands_eV": 0.32}, "ground_state": {"method": "r²SCAN", "program": "dft", "energy_above_hull_meV_per_atom": 5, "magnetic_order": "none"}, "notes_on_the_results": {"notes": ["The undoped crystal's own electrons and holes change the coefficient by 10 μV/K or more up to 10¹⁹ per cm³ at 600 K and up to 10²⁰ at 900 K, and the second set's often at heavier doping and lower temperature too. Those values, of which some even have their sign reversed, hang on the gap, and on giving electrons and holes the same relaxation time. r²SCAN usually makes a gap too narrow. HSE06 gives these bands a gap of 1.16 eV.", "The bands have a gap of 0.32 eV, against a gap of 0.33 eV without spin–orbit coupling.", "Within 0.3 eV of their top, the valence bands have maxima at Γ (one valley), at Γ (one valley, 0.04 eV lower) and at Γ (one valley, 0.19 eV lower).", "The highest power factor is sought among the dopings of 10¹⁷ to 10²¹ per cm³ that give the coefficient the carriers' own sign, and leave the Fermi level within 0.5 eV of the gap. At 600 and 900 K it is still rising at one of those limits. At 300 K its coefficient is under 100 μV/K in size, so the carriers' own conduction of heat would leave a poor thermoelectric."]}, "run_times": {"this_property": ["r²SCAN+SOC single point with band energies, 4 runs (8 atoms, 147 k-points): from 8 s (bands at 12 k-points) to 18 s (bands at 91 k-points) on 16 vCPUs (AMD EPYC), summing to 54 s.", "BoltzTraP2, band interpolation and Boltzmann transport (8 atoms, 12 bands, 208 irreducible k-points): 10 s on 4 vCPUs (AMD EPYC).", "BoltzTraP2, band interpolation and search for valleys (8 atoms, 12 bands, 208 irreducible k-points): 11 s on 4 vCPUs (AMD EPYC).", "Together these used 16 vCPU-minutes."]}}